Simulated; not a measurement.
{"formula": "HgPu2F7", "space_group": "Cmmm", "property": "magnetic ground state among collinear orders", "method": {"name": "r²SCAN", "program": "dft", "known_error": "On compounds of Ce, Yb and the actinides in our tests, it told rightly whether a magnet has a net moment or is an antiferromagnet in 29 of 41, and gave moments to 30 of 43 that have no magnetic order."}, "notes": ["The moments are spins alone, and a site's is that within a sphere whose radius is about 0.4 of its atom's shortest bond.", "The values with spin–orbit coupling rest on a further run, with no atom moved and the spins started along c. All the others leave it out. A small change in an actinide's spin doesn't show that the coupling matters little.", "A partly filled 5f shell has several states in r²SCAN, and a calculation can end in one that is up to 0.1 eV per atom above the lowest, with another gap and another ranking of the magnetic orders.", "The moments on plutonium are the spins alone, without the orbital moment, which opposes the spin and is usually as large or larger. The real moments on plutonium, and their order, may be quite different, or they may vanish.", "The ground state's two gaps alone don't show whether spin–orbit coupling has inverted the bands.", "r²SCAN can give a metal moments that are too large, or that the real one lacks, and can choose the wrong order."], "caution": "Some of these results are doubtful; see the notes after them.", "values": {"magnetic_order": "antiferromagnetic", "kind_of_order_is_decided_in_this_method": true, "net_moment_μB_per_formula_unit": 0.0, "site_moments_μB": {"Pu": [3.97, -3.97]}, "with_spin_orbit": {"sizes_of_spin_moments_μB": {"Pu": 3.81}}, "without_it_on_the_same_k_points": {"sizes_of_spin_moments_μB": {"Pu": 3.97}}, "list_of_orders": [{"order": "the ground state's order (spins opposed in half of the Pu–Pu pairs at 3.88 Å, none at 4.52 Å and none at 4.58 Å)", "energy_meV_per_magnetic_atom": -12.0}, {"order": "spins opposed in half of the Pu–Pu pairs at 3.88 Å, none at 4.52 Å and all at 4.58 Å", "energy_meV_per_magnetic_atom": -9.9}, {"order": "spins opposed in none of the Pu–Pu pairs at 3.88 Å, all at 4.52 Å and all at 4.58 Å", "energy_meV_per_magnetic_atom": -3.5}, {"order": "spins opposed in none of the Pu–Pu pairs at 3.88 Å, all at 4.52 Å and none at 4.58 Å", "energy_meV_per_magnetic_atom": -3.0}, {"order": "parallel spins", "energy_meV_per_magnetic_atom": 0}]}, "structure": {"cell": {"a": 7.087, "b": 12.307, "c": 4.542}, "sites": [["Hg", "2a", 0, 0, 0], ["Pu", "4j", 0, 0.3142, 0.5], ["F", "2c", 0.5, 0, 0.5], ["F", "4i", 0, 0.3153, 0], ["F", "8q", 0.1877, 0.1575, 0.5]], "relaxed_in": "r²SCAN", "starting_structure": "a calculated one from the Alexandria database"}, "ground_state": {"method": "r²SCAN", "program": "dft", "energy_above_hull_meV_per_atom": 132}, "notes_on_the_results": {"notes": ["By their coarse meshes of k-points, the list's energies can be several meV off.", "Spins are opposed in half of the Pu–Pu pairs at 3.88 Å and in none at 4.54 Å. The spins form (110) layers 2.3 to 3.9 Å apart, two up and two down. The pairs that F bridges at over 140° are Pu–F–Pu at 4.54 Å (179°) and 4.57 Å (180°), all parallel.", "This is the lowest state found from 12 collinear starts. The list's distances and energies, per Pu, are from rougher runs with fewer k-points, on the structure relaxed from parallel spins. With the two compared states relaxed and with the full k-points, this state lies 10.8 meV per Pu below parallel spins. The list leaves out further states, from −0.8 up.", "In its magnetic order, a distortion strains the crystal by up to 0.6% and shifts atoms by up to 0.02 Å, which is averaged out in the structure that is given.", "r²SCAN puts the filled 5f levels of plutonium too high and the empty ones too low, which can close a gap. Such salts are usually insulators, so the real crystal may well have a gap."]}}